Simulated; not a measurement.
{"formula": "Cs2UCl2F4", "space_group": "C2/m", "property": "orbital make-up of the electronic states", "method": {"name": "r²SCAN+U (U = 1 eV on uranium), with Löwdin's projections of the states", "program": "dft", "known_error": "We haven't tested it with a U on an f shell, and without a U another choice of orbitals often changes a share by 10 to 60% of itself, and typically moves a centre by 0.1 eV, or by 0.3 for an early metal's d and 0.7 for a metal's p."}, "notes": ["The DFT code projects the states on free atoms' orbitals, made orthogonal by Löwdin's method, and our own script averages over energy, so counts and shares are approximate.", "A shell's centre is the mean energy of the middle 80% of its filled states, over all its element's atoms, and its marks are the means around their 10% and 90% points. Its count includes its share of the bonds, so a formally empty shell has one too.", "What a shell has below the lowest energy that is counted, as in the 2s bands of N, O and F, is left out, so its count can be short.", "Energies are from the valence-band top, and states are counted down to −12 eV, or −17 for Cs 5p. A shell may have gaps between its marks, so its centre is a mean and needn't be a level. Weight in a distant band can pull a mark far out, and the centre too.", "The U lowers the filled states of the shell that it acts on and raises the empty ones, so these figures depend on its size.", "In reality the 5f states of U are much changed by spin–orbit coupling and by correlation, which are left out, so their figures are only a rough guide.", "The shares of the highest filled and the lowest empty state are means over any states that are degenerate with them. Those within 0.3 eV can differ, since a flatter band nearby can outweigh that state.", "The rest of the states lies in shells that aren't named, such as most elements' outer s, or in no orbital, as between the atoms. Most metals' empty p shells aren't projected on, so their neighbours' counts and shares take in part of that weight.", "The empty d shell of Cs isn't projected on, so the other atoms' shares take in part of that weight.", "The d shell of U is wide enough to take in part of the neighbours' states, so its weight in the filled states can be too high.", "These states are calculated without spin–orbit coupling, which would split Cs 5p.", "The remaining notes are on the crystal's structure and ground state.", "The ground state's moments on uranium are the spins alone, without the orbital moments that spin–orbit coupling brings. The real moments on uranium, and their order, may be quite different, or they may vanish.", "In our tests on UO₂, CeO₂ and CeF₃, the gap in r²SCAN+U was about 1 to 3 eV too narrow (against the measured gaps in Chen and Kaltsoyannis, J. Phys. Chem. C 126, 11426, 2022; Lukens et al., Chemical Science, 2023; and Itoh et al., Journal of Luminescence, 2009).", "With spin–orbit coupling a gap in r²SCAN+U is usually too narrow, so it needn't be nearer the real one than the gap without.", "r²SCAN+U can choose the wrong magnetic order, or give one to a crystal that really has none."], "caution": "The crystal's structure or ground state is in some doubt; see the notes after the results.", "structure": {"cell": {"a": 13.425, "b": 6.792, "c": 5.392, "beta": 93.89}, "sites": [["Cs", "4i", 0.3587, 0, 0.3412], ["U", "2a", 0, 0, 0], ["Cl", "4i", 0.1854, 0, 0.8125], ["F", "8j", 0.0477, 0.2339, 0.2467]], "relaxed_in": "r²SCAN+U (U = 1 eV on uranium)", "starting_structure": "a calculated one from the Alexandria database"}, "values": {"filled_shells": {"Cs 5p": {"electrons_per_atom": 6.0, "centre_eV": -7.68, "lower_mark_eV": -7.9, "upper_mark_eV": -7.0}, "U 6d": {"electrons_per_atom": 1.3, "centre_eV": -4.87, "lower_mark_eV": -6.1, "upper_mark_eV": -3.2}, "U 5f": {"electrons_per_atom": 2.7, "centre_eV": -1.09, "lower_mark_eV": -4.6, "upper_mark_eV": 0.0}, "Cl 3p": {"electrons_per_atom": 5.6, "centre_eV": -2.73, "lower_mark_eV": -3.7, "upper_mark_eV": -2.5}, "F 2p": {"electrons_per_atom": 5.5, "centre_eV": -4.63, "lower_mark_eV": -5.6, "upper_mark_eV": -3.9}}, "shares_within_0.3_eV_of_the_valence_band_top_percent": {"U 5f": 92, "Cl 3p": 4, "F 2p": 3, "the rest": 1}, "shares_within_0.3_eV_of_the_conduction_band_bottom_percent": {"U 5f": 90, "F 2p": 8, "the rest": 2}, "shares_of_the_highest_filled_state_percent": {"U 5f": 91, "Cl 3p": 5, "F 2p": 4, "the rest": 1}, "shares_of_the_lowest_empty_state_percent": {"U 5f": 94, "F 2p": 5, "the rest": 1}, "other_spins_edge_below_the_valence_band_top_eV": 2.33, "other_spins_edge_above_the_conduction_band_bottom_eV": 0.58, "top_and_bottom_have_opposite_spins": false}, "ground_state": {"method": "r²SCAN+U", "program": "dft", "energy_above_hull_meV_per_atom": 55, "magnetic_order": "ferromagnetic", "kind_of_order_is_decided_in_this_method": false}, "notes_on_the_results": {"notes": ["The highest energy at which Cs 5p holds most of the states is −7.38 eV, and the next band begins 1.55 eV above that.", "The remaining notes are on the crystal's structure and ground state.", "The magnetic order is undecided, since the lowest states are too close to rank with confidence.", "The electrons with a U may settle in several states, and this is the lowest that a search found in this cell."]}, "run_times": {"this_property": ["r²SCAN+U single point with density of states (9 atoms, 80 k-points, 891-point k-mesh for the density of states, spin-polarised): 56 s on 16 vCPUs (AMD EPYC)."]}}